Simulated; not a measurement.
{"formula": "Ca2GeO4", "space_group": "Pnma", "property": "Raman spectrum", "method": {"name": "harmonic modes at Γ, from force constants, Born charges and Raman tensors by perturbation theory in r²SCAN, with Placzek's formula for a powder's areas at 532 nm and 300 K, off resonance", "program": "The DFT code, with our own scripts for the modes, their symmetries and their areas", "known_error": "In our tests on 40 insulators, half of 110 measured Raman lines were met within 1.4%, and nine in ten within 7%; the line of largest area was the one that is measured strongest in 8 of 10 crystals (whose spectra we took from memory), and no efficiency was set against a measured one."}, "notes": ["Strongest means of largest area. Widths aren't calculated, and a narrow line may stand taller.", "The remaining notes are on the crystal's structure and ground state.", "The gap in r²SCAN is typically 20 to 30% too narrow, by our tests."], "caution": "The crystal's structure or ground state is in some doubt; see the notes after the results.", "structure": {"cell": {"a": 11.388, "b": 6.778, "c": 5.238}, "sites": [["Ca", "4a", 0, 0, 0], ["Ca", "4c", 0.2204, 0.25, 0.4922], ["Ge", "4c", 0.4039, 0.25, 0.9303], ["O", "4c", 0.0461, 0.25, 0.7124], ["O", "4c", 0.4072, 0.25, 0.2634], ["O", "8d", 0.1637, 0.5438, 0.2837]], "relaxed_in": "r²SCAN", "starting_structure": "a measured one from the Crystallography Open Database"}, "values": {"lines_allowed_by_symmetry": 36, "strongest_line_cm-1": 732, "strongest_line_percent_of_area": 38, "strongest_line_efficiency_1e-9_per_cm_per_sr": 72, "total_efficiency_1e-9_per_cm_per_sr": 190, "lines": [{"frequency_cm-1": 111, "symmetry": "B3g", "area_percent_of_strongest": 1, "kinetic_energy_and_motion": "Ca 43%, Ge 33%, O 24%"}, {"frequency_cm-1": 130, "symmetry": "Ag", "area_percent_of_strongest": 1, "kinetic_energy_and_motion": "Ca 39%, Ge 35%, O 26%"}, {"frequency_cm-1": 139, "symmetry": "Ag", "area_percent_of_strongest": 5, "kinetic_energy_and_motion": "Ge 55%, O 25%, Ca 20%; shifts GeO₄ groups"}, {"frequency_cm-1": 140, "symmetry": "B1g", "area_percent_of_strongest": 3, "kinetic_energy_and_motion": "Ge 58%, O 22%, Ca 20%; shifts GeO₄ groups"}, {"frequency_cm-1": 142, "symmetry": "B2g", "area_percent_of_strongest": "<1", "kinetic_energy_and_motion": "Ge 57%, O 23%, Ca 20%; shifts GeO₄ groups"}, {"frequency_cm-1": 174, "symmetry": "B2g", "area_percent_of_strongest": "<1", "kinetic_energy_and_motion": "Ge 47%, O 29%, Ca 25%; shifts GeO₄ groups"}, {"frequency_cm-1": 205, "symmetry": "B3g", "area_percent_of_strongest": "<1", "kinetic_energy_and_motion": "O 41%, Ge 36%, Ca 23%"}, {"frequency_cm-1": 221, "symmetry": "Ag", "area_percent_of_strongest": 5, "kinetic_energy_and_motion": "Ca 50%, Ge 29%, O 21%"}, {"frequency_cm-1": 224, "symmetry": "B1g", "area_percent_of_strongest": "<1", "kinetic_energy_and_motion": "Ca 53%, O 33%"}, {"frequency_cm-1": 230, "symmetry": "B3g", "area_percent_of_strongest": "<1", "kinetic_energy_and_motion": "O 67%, Ca 30%; turns GeO₄ groups"}, {"frequency_cm-1": 233, "symmetry": "B2g", "area_percent_of_strongest": 1, "kinetic_energy_and_motion": "Ca 56%, Ge 23%, O 21%"}, {"frequency_cm-1": 241, "symmetry": "B1g", "area_percent_of_strongest": "<1", "kinetic_energy_and_motion": "O 86%; turns GeO₄ groups"}, {"frequency_cm-1": 249, "symmetry": "Ag", "area_percent_of_strongest": 3, "kinetic_energy_and_motion": "Ca 81%"}, {"frequency_cm-1": 265, "symmetry": "B2g", "area_percent_of_strongest": 4, "kinetic_energy_and_motion": "Ca 70%, O 17%"}, {"frequency_cm-1": 278, "symmetry": "Ag", "area_percent_of_strongest": "<1", "kinetic_energy_and_motion": "O 99%; turns GeO₄ groups"}, {"frequency_cm-1": 290, "symmetry": "B2g", "area_percent_of_strongest": 8, "kinetic_energy_and_motion": "O 90%; turns GeO₄ groups"}, {"frequency_cm-1": 305, "symmetry": "B1g", "area_percent_of_strongest": 5, "kinetic_energy_and_motion": "O 90%; turns GeO₄ groups"}, {"frequency_cm-1": 305, "symmetry": "B3g", "area_percent_of_strongest": 5, "kinetic_energy_and_motion": "O 99%; turns GeO₄ groups"}, {"frequency_cm-1": 347, "symmetry": "B1g", "area_percent_of_strongest": 2, "kinetic_energy_and_motion": "O 100%; bends GeO₄ groups"}, {"frequency_cm-1": 352, "symmetry": "B3g", "area_percent_of_strongest": 17, "kinetic_energy_and_motion": "O 98%; bends GeO₄ groups"}, {"frequency_cm-1": 357, "symmetry": "Ag", "area_percent_of_strongest": 9, "kinetic_energy_and_motion": "O 88%; bends GeO₄ groups"}, {"frequency_cm-1": 367, "symmetry": "B2g", "area_percent_of_strongest": 11, "kinetic_energy_and_motion": "O 95%; bends GeO₄ groups"}, {"frequency_cm-1": 411, "symmetry": "Ag", "area_percent_of_strongest": 4, "kinetic_energy_and_motion": "O 87%; bends GeO₄ groups"}, {"frequency_cm-1": 451, "symmetry": "Ag", "area_percent_of_strongest": 5, "kinetic_energy_and_motion": "O 81%, Ge 17%; bends GeO₄ groups"}, {"frequency_cm-1": 459, "symmetry": "B2g", "area_percent_of_strongest": "<1", "kinetic_energy_and_motion": "O 87%; bends GeO₄ groups"}, {"frequency_cm-1": 460, "symmetry": "B3g", "area_percent_of_strongest": "<1", "kinetic_energy_and_motion": "O 91%; bends GeO₄ groups"}, {"frequency_cm-1": 468, "symmetry": "B1g", "area_percent_of_strongest": 2, "kinetic_energy_and_motion": "O 89%; bends GeO₄ groups"}, {"frequency_cm-1": 475, "symmetry": "B2g", "area_percent_of_strongest": "<1", "kinetic_energy_and_motion": "O 74%; bends GeO₄ groups"}, {"frequency_cm-1": 657, "symmetry": "Ag", "area_percent_of_strongest": 12, "kinetic_energy_and_motion": "O 83%, Ge 17%; stretches Ge–O antisymmetrically"}, {"frequency_cm-1": 663, "symmetry": "B2g", "area_percent_of_strongest": "<1", "kinetic_energy_and_motion": "O 83%, Ge 17%; stretches Ge–O antisymmetrically"}, {"frequency_cm-1": 677, "symmetry": "B3g", "area_percent_of_strongest": 1, "kinetic_energy_and_motion": "O 82%, Ge 18%; stretches Ge–O antisymmetrically"}, {"frequency_cm-1": 692, "symmetry": "B1g", "area_percent_of_strongest": 10, "kinetic_energy_and_motion": "O 80%, Ge 20%; stretches Ge–O antisymmetrically"}, {"frequency_cm-1": 732, "symmetry": "Ag", "area_percent_of_strongest": 100, "kinetic_energy_and_motion": "O 95%; stretches Ge–O"}, {"frequency_cm-1": 743, "symmetry": "B2g", "area_percent_of_strongest": "<1", "kinetic_energy_and_motion": "O 99%; stretches Ge–O symmetrically"}, {"frequency_cm-1": 748, "symmetry": "Ag", "area_percent_of_strongest": 48, "kinetic_energy_and_motion": "O 87%; stretches Ge–O antisymmetrically"}, {"frequency_cm-1": 753, "symmetry": "B2g", "area_percent_of_strongest": "<1", "kinetic_energy_and_motion": "O 82%, Ge 17%; stretches Ge–O antisymmetrically"}], "optical_modes_by_where_symmetry_allows_them": {"Raman": "11Ag + 7B1g + 11B2g + 7B3g", "infrared": "13B1u + 9B2u + 13B3u", "neither Raman nor infrared": "10Au"}, "mean_electronic_permittivity": 3.0}, "ground_state": {"method": "r²SCAN", "program": "dft", "energy_above_hull_meV_per_atom": 0, "magnetic_order": "none"}, "notes_on_the_results": {"notes": ["A separate calculation of its harmonic spectrum, by frozen waves, found no imaginary mode at its own wavevectors.", "The remaining notes are on the crystal's structure and ground state.", "Learned potentials relaxed some other structures of this formula and put them higher, and DFT didn't calculate them, so one may still be lower."]}, "run_times": {"this_property": ["r²SCAN DFPT Γ-point phonons, permittivity and Born charges with their ground state (28 atoms, 24 k-points, further k-points of its own for the field's response): 71 s on 16 vCPUs (AMD EPYC).", "r²SCAN DFPT Raman tensors and χ⁽²⁾ with their ground state (28 atoms, 18 k-points, 40-point k-mesh for the density and further k-points of its own for the field's response): 66 s on 16 vCPUs (AMD EPYC).", "Together these used 37 vCPU-minutes."]}}